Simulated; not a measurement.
{"formula": "Bi3RuO7", "space_group": "C222_1", "property": "vacancy", "of": {"defect": "Bi vacancy", "charge": 0}, "method": {"name": "r²SCAN supercell, relaxed in a fixed cell", "program": "dft", "known_error": "In 25 pure metals the vacancy's energy was 0.3 eV from the measured one on average and up to 1.1 eV off, and five vacancies other than O's in compounds with a gap were 0.2 to 1.1 eV too low; no alloy or metallic compound was checked, and of magnetic compounds only two oxides, whose O vacancies were 0.3 and 0.9 eV too high."}, "notes": ["Only the neutral defect was calculated, though in a crystal with a gap a charged one may cost less.", "An element's sites are numbered in the order in which the structure lists them.", "The values leave out spin–orbit coupling.", "The remaining notes are on the crystal's structure and ground state.", "The magnetic orders were compared without spin–orbit coupling, which is strong on Ru, and can change which is lowest.", "r²SCAN can choose the wrong magnetic order, or give one to a crystal that really has none."], "caution": "The crystal's structure or ground state is in some doubt; see the notes after the results.", "values": {"formation_energy_with_its_atom_put_in_its_element_eV": null, "element_as": null, "change_of_net_moment_muB": null}, "structure": {"cell": {"a": 7.784, "b": 10.733, "c": 7.5}, "sites": [["Bi", "4a", 0.0438, 0, 0], ["Bi", "8c", 0.2354, 0.2629, 0.7585], ["Ru", "4a", 0.5012, 0, 0], ["O", "4b", 0, 0.1358, 0.25], ["O", "4b", 0, 0.5527, 0.25], ["O", "4b", 0, 0.862, 0.25], ["O", "8c", 0.1684, 0.3715, 0.0389], ["O", "8c", 0.1983, 0.3816, 0.4671]], "relaxed_in": "r²SCAN", "starting_structure": "a calculated one from the Alexandria database"}, "ground_state": {"method": "r²SCAN", "program": "dft", "energy_above_hull_meV_per_atom": 14, "magnetic_order": "antiferromagnetic"}, "notes_on_the_results": {"notes": ["Its energy isn't settled. Of the 51 atoms over 5.1 Å away, it moves 1 by more than the 0.5 Å that is allowed. The largest such move is Bi's 0.61 Å, so the supercell may be too small for it, or the crystal unstable. The crystal itself has a lower form, into which the defect lets it relax. With the atom put back, the supercell of 88 atoms relaxes to 6 meV per atom under the crystal, or 0.55 eV in all. There Bi has moved furthest, by 0.79 Å, and to within 0.1 Å the space group is P1. In a supercell of 88 atoms that repeats every 10.8 Å, the calculation gave 3.90 eV for the vacancy on Bi1, against rhombohedral Bi (space group R-3m). That is after 0.03 eV was taken off, by an estimate, for electrons or holes that crowd the bands. The vacancy is set against the supercell relaxed without it, which lies 0.55 eV under the undistorted crystal. The cell's net moment changed by 0.49 μB. A lone vacancy's energy in this crystal may be very different, so nothing here counts as a value. A learned potential (PET-OMat) gave DFT its first guess. 15 further starting structures for DFT had a new bond between two of the vacancy's anions, or one anion moved into the empty site. One of the second kind gave the lowest form. Its lead over the other forms may include the crystal's own gain.", "The remaining notes are on the crystal's structure and ground state.", "The ground state's band edges weren't searched for again with spin–orbit coupling, so its gap with that may be too wide.", "Without a U, the gap in r²SCAN of a compound with moments on an open d shell can be several times too narrow."]}, "run_times": {"this_property": ["The learned potential PET-OMat, relaxations of a supercell with a vacancy (87 atoms, 2 defect positions): 2.1 min on 16 vCPUs (AMD EPYC).", "r²SCAN relaxation in a fixed cell, 20 runs (16 k-points, spin-polarised): from 3.5 min (87 atoms, 10 steps) to 27 min (87 atoms, 27 steps) on 16 vCPUs (AMD EPYC), summing to 3.2 h.", "r²SCAN single point, 21 runs (spin-polarised): from 14 s (44 atoms, 32 k-points) to 4.6 min (87 atoms, 32 k-points) on 16 vCPUs (AMD EPYC), summing to 50 min.", "Together these used 65 vCPU-hours.", "Its runs, timed or not, include those on the perfect crystal, but not any shared ones behind its element's energy."]}}